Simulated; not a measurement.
{"formula": "NiRhPt2", "space_group": "Cmmm", "property": "optical response and colour of a metal", "method": {"name": "r²SCAN", "program": "dft", "known_error": "In our tests on 21 metals, its reflectance near 633 nm missed the measured one by 4 percentage points in the median, but by 19 to 28 in copper, TiN and AuAl₂, and in an earlier test by 38 in VN."}, "notes": ["The spectrum is that of independent particles, without local fields or spin–orbit coupling. The free electrons' damping isn't calculated, but taken as 0.1 eV. The transitions between bands are smeared by 0.1 eV, and their lifetimes, which would smooth peaks and dips, are left out.", "A reflectance is a flat surface's at normal incidence, and the colour is that of its mirror reflection in daylight. They and ε are means over polarisations. The film is free-standing and has that mean ε, and the sunlight is AM1.5G. The sphere is far smaller than the wavelength, and a value for a range is a mean over photon energy.", "These are the figures of the magnetic order that is given, and can change much with that order. The plasma energy and colour can be far off if the moments are false.", "The lowest plasmon is taken as the first energy at which ε₁ rises through zero with an ε₂ under 2, or under 5 if that zero is sharp.", "The remaining notes are on the crystal's structure and ground state.", "r²SCAN can give a metal moments that are too large, or that the real one lacks, and can choose the wrong order."], "structure": {"cell": {"a": 5.393, "b": 7.64, "c": 2.71}, "sites": [["Ni", "2a", 0, 0, 0], ["Rh", "2b", 0.5, 0, 0], ["Pt", "4f", 0.25, 0.25, 0.5]], "relaxed_in": "r²SCAN", "starting_structure": "a calculated one from the Alexandria database"}, "values": {"unscreened_plasma_energy_of_free_electrons_eV": 7.43, "least_unscreened_plasma_energy_over_polarisations_eV": 6.85, "polarisation_of_plasmon_and_onset": "along c", "lowest_plasmon_eV": null, "interband_onset_eV": null, "reflectance_percent": {"450 nm": 71, "550 nm": 75, "633 nm": 76, "650 nm": 77}, "permittivity_at_633_nm": {"ε1": -23, "ε2": 25}, "interband_ε2": {"0.5 eV": 139, "0.75 eV": 69, "1 eV": 45, "1.25 eV": 37, "1.5 eV": 35, "2 eV": 24, "3 eV": 11, "5 eV": 5.0}, "plasmonic_quality_−ε1/ε2_at_633_nm": 0.93, "colour_CIELAB": {"L*": 89, "a*": 0, "b*": 3, "C*": 3}, "sunlight_absorbed_by_an_opaque_piece_percent": 22, "daylight_through_a_10_nm_film_percent": 16, "width_of_hyperbolic_range_eV": 0.0, "absorption_of_a_small_sphere_in_water_um2_per_um3": {"400 to 700 nm": 11, "700 to 1350 nm": 2.3}, "mean_interband_ε2_from_800_to_2500_nm": 57}, "ground_state": {"method": "r²SCAN", "program": "dft", "energy_above_hull_meV_per_atom": 1, "magnetic_order": "ferromagnetic"}, "notes_on_the_results": {"notes": ["The free electrons' plasma energy is 7.43 eV (7.4 along a, 6.9 along b and 8.0 along c). The plasmon is given for light polarised along c, where the crystal conducts best. That polarisation's ε₁ first rises through zero at 8.38 eV, but with an ε₂ of 3.2 that is too damped to count as a plasmon. With such a loss a zero counts only if its width is under a fifth of its energy, and this one's width is 7.38 eV. That polarisation has no plasmon up to 24 eV.", "For light polarised along c, the ε₂ of the transitions between bands is already over 1 at 0.3 eV, the lowest energy that is looked at, so no onset is given.", "At 633 nm, depending on the polarisation, it reflects 79% along a, 75% along b and 75% along c, a contrast of 5 points by the unrounded values.", "The absorption of a small sphere of it in water has no strong, clear peak between 0.5 and 5 eV, but rises to 106 μm² per μm³ by 5 eV. The sphere's plasmon needs ε₁ near −3.5 and a small ε₂.", "From 7.75 eV to 8 eV, the highest that is looked at, ε₁ is negative for one polarisation and positive for another. But to count as hyperbolic it has to be larger in size than ε₂ in both, and no such range is 0.05 eV wide. Within that stretch it comes nearest at 7.99 eV, where ε is −0.20 + 3.4i along a, 0.17 + 3.4i along b and −0.22 + 3.4i along c."]}, "run_times": {"this_property": ["r²SCAN single point with independent-particle optics (4 atoms, 3,672 k-points, 1,836-point k-mesh for the optics, 78 bands, k·p interpolation between the k-points, spin-polarised): 69 s on 16 vCPUs (AMD EPYC)."]}}